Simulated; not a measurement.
{"material": "amorphous SiO₂/largely crystalline HfO₂ with an oxide layer of 75% Nb and 25% Th", "family": "dipole layers between amorphous silica and largely crystalline hafnia", "design": {"dopant": "Nb", "codopant": "Th", "share": 25}, "added_cations_1e14_per_cm2": {"Nb": 5.44, "Th": 1.81}, "method": "Learned potentials made this structure. NEP89 quenched the two films, and PET-MAD relaxed them, and then, with every mass set to 25 u, melted the middle of the stack at 5000 K, held it at 3200 K for 4.5 ps, cooled it to 1400 K in 9 ps and then to 100 K, and relaxed it. r²SCAN at 500 eV (PAW, Γ point, dipole correction) then relaxed it for up to 12 steps, towards 0.12 eV/Å. Atoms tagged 0 stayed where the potentials put them, and those tagged 2 moved as one body. The undoped stacks' and crystalline oxides' values were calculated beforehand in the DFT code, with the same PAW files. A threshold shift is the vacuum step of a blank, which is the same stack with a layer of HfO₂, less this stack's.", "check_against_measurements": "This method missed its check: for six elements, differences between mean shifts were 0.32 V off, where 0.25 was allowed and predicting no change gives 0.44. That supports a large change's direction, and not its size. The other quantities are unchecked. No measured shift was compared for Nb. No measured shift was compared for Th.", "limits": "There is no silicon channel, gate metal or fixed charge, and the layer was put at the interface by hand. The potentials have no explicit long-range electrostatics. PET-MAD's energies favour large dipoles more than r²SCAN's do, so it probably exaggerates differences between layers. The slab's free faces can set its gap. The melt's height is fixed by an assumed volume for each oxide, which the added thickness mostly repeats.", "note": "This is one small glass. Its step scatters from glass to glass by 0.6 to 1.2 V, depending on the layer, so only the mean of many is a prediction. A state's shares are as the DFT code divides it among the atoms, and another division would give other shares.", "zero_of_the_shifts": "The blank only adds HfO₂ to HfO₂, which should shift nothing, yet its vacuum step lies 0.26 ± 0.05 V from that of the stack with no layer, for an unknown cause. So the zero of these shifts is unsure by about that much, and those from the blank were mostly more negative than the measured ones. This layer's mean shift is negative from the blank and positive from the stack with no layer, so the calculation doesn't show which way it moves a threshold.", "threshold_shift_of_all_cells_V": {"mean": -0.131, "standard_error": 0.058, "cells": 126, "mean_from_the_stack_with_no_layer": 0.15}, "r2SCAN": {"vacuum_step_hafnia_less_silica_eV": -1.769, "slab_gap_eV": 3.379, "highest_filled_state_shares": {"O": 0.95, "Si": 0.0, "Hf": 0.02, "Nb": 0.02, "Th": 0.01}, "lowest_empty_state_shares": {"O": 0.3, "Si": 0.0, "Hf": 0.03, "Nb": 0.66, "Th": 0.01}, "threshold_shift_V": 0.418, "largest_force_left_eV_per_angstrom": 0.431, "dopants": {"Nb": {"effective_coordination_number": 4.68, "oxygen_bond_angstrom": 1.929, "share_of_its_oxygens_on_Si": 0.08, "share_of_its_oxygens_on_Hf": 0.68}, "Th": {"effective_coordination_number": 6.19, "oxygen_bond_angstrom": 2.353, "share_of_its_oxygens_on_Si": 0.38, "share_of_its_oxygens_on_Hf": 0.46}}, "Si_O_Si_bridges": 45, "oxygens_on_one_Si": 6, "O_O_bonds": 0}, "structure_from_the_learned_potentials": {"cell_angstrom": [10.5, 10.5, 30.0], "elements": "O O O O Si O O Si O Si O Si O O O O O Si Si O O Si Si Si O Si O O O Si O O O Si Si O O O Si O Si O O Si O Si O O Si O O O O O Si O O O O O O Si O Si Si O O O Si O O Si O O Hf O O O O O Hf O Hf Hf O O O Hf Hf O Hf Hf O O Hf Hf O O O O O O O O O Hf O O Hf Hf O O O O O O O Hf O O O Hf Hf Hf O Hf Hf O O O Hf O O O Hf O O O Hf O Hf O Hf O O O O Nb O Nb O O O O Nb Nb O O Nb O O O O O O Th O Nb O Th O", "tags": "111010101100111010101010011111110101000001110000000000011001110011110001112212122212112122222111111122121221212212112121112111222212211221112122111111111111111111111111111", "positions_angstrom": [[8.213, 0.09, 16.513], [7.796, 8.446, 9.707], [0.824, 3.019, 12.275], [5.884, 2.443, 5.686], [1.21, 1.847, 11.267], [0.564, 1.267, 5.601], [6.66, 2.118, 11.952], [8.22, 1.629, 8.486], [8.719, 6.069, 9.647], [4.687, 4.995, 10.378], [4.979, 0.571, 7.451], [3.121, 4.092, 7.869], [5.477, 0.81, 10.077], [0.63, 9.353, 9.858], [0.876, 8.236, 12.231], [8.508, 2.124, 5.446], [9.205, 9.508, 11.677], [9.2, 8.319, 6.063], [1.55, 8.178, 9.221], [8.0, 7.351, 5.457], [5.948, 3.982, 10.051], [5.835, 0.018, 8.704], [7.842, 8.727, 11.295], [1.862, 1.843, 8.963], [3.276, 1.653, 5.817], [4.474, 7.768, 9.228], [8.172, 2.231, 9.977], [3.457, 4.804, 9.302], [1.827, 5.845, 12.644], [0.891, 6.7, 11.689], [8.03, 4.383, 11.491], [1.097, 6.808, 10.053], [7.012, 6.582, 7.734], [8.535, 5.897, 11.251], [3.934, 6.487, 6.356], [3.078, 8.406, 9.74], [9.583, 1.3, 7.683], [5.411, 6.386, 5.661], [4.66, 1.943, 6.636], [0.157, 7.94, 5.414], [6.974, 6.236, 6.133], [0.974, 0.397, 11.998], [2.692, 1.871, 10.394], [7.148, 3.194, 10.815], [1.915, 0.639, 7.872], [9.534, 1.0, 6.079], [1.792, 3.168, 8.001], [2.84, 7.321, 5.496], [8.152, 7.243, 8.694], [7.395, 0.229, 8.298], [2.162, 9.77, 5.611], [4.149, 7.168, 7.797], [7.429, 4.682, 5.815], [3.195, 5.057, 6.581], [1.643, 8.293, 5.994], [4.753, 0.598, 12.736], [5.093, 6.598, 10.172], [9.048, 9.944, 5.812], [7.467, 2.858, 7.728], [9.975, 5.898, 12.004], [4.317, 4.739, 11.912], [5.921, 0.687, 11.636], [4.41, 3.12, 7.725], [1.981, 0.748, 6.226], [4.463, 1.287, 14.174], [0.435, 1.837, 9.818], [5.482, 8.982, 8.958], [3.516, 0.195, 14.999], [7.337, 3.072, 6.12], [9.196, 7.953, 7.666], [1.437, 8.235, 7.59], [0.306, 9.539, 11.446], [5.835, 9.506, 15.348], [0.126, 0.268, 20.418], [2.24, 0.516, 24.158], [0.488, 6.914, 24.582], [9.769, 4.74, 18.564], [2.244, 9.762, 22.574], [5.38, 1.633, 19.769], [5.741, 9.77, 22.57], [9.239, 0.517, 24.156], [5.741, 7.243, 22.771], [9.594, 5.253, 20.472], [5.74, 0.52, 24.155], [7.62, 2.819, 20.959], [6.509, 6.594, 18.219], [5.74, 1.993, 22.765], [2.112, 9.846, 20.445], [7.492, 8.356, 23.054], [7.491, 4.474, 24.527], [5.74, 5.769, 24.159], [0.492, 3.102, 23.056], [3.992, 4.473, 24.531], [0.09, 3.282, 20.918], [8.674, 6.069, 17.424], [1.101, 4.748, 17.097], [1.581, 3.988, 15.122], [2.177, 8.48, 15.899], [2.605, 1.035, 19.709], [4.123, 9.2, 20.77], [0.49, 4.472, 24.527], [9.241, 7.238, 22.761], [3.998, 7.412, 13.984], [7.494, 6.916, 24.581], [0.874, 5.965, 20.663], [7.491, 3.106, 23.053], [2.24, 7.235, 22.768], [0.444, 8.465, 20.966], [3.989, 8.354, 23.058], [9.362, 1.782, 20.331], [7.491, 9.724, 24.529], [0.489, 9.722, 24.525], [5.118, 4.036, 18.566], [2.241, 1.985, 22.766], [5.172, 4.672, 15.309], [7.179, 4.738, 16.781], [3.988, 6.915, 24.586], [5.897, 3.677, 20.393], [9.242, 1.988, 22.767], [4.378, 6.181, 20.308], [3.914, 3.454, 20.952], [2.656, 5.166, 20.591], [3.99, 3.106, 23.056], [2.017, 1.823, 15.568], [3.347, 2.483, 14.067], [3.533, 2.502, 18.866], [2.24, 5.766, 24.16], [5.74, 4.521, 22.572], [3.99, 1.665, 24.582], [3.992, 9.723, 24.531], [5.009, 5.547, 17.128], [7.489, 1.667, 24.58], [9.238, 9.766, 22.571], [0.308, 6.93, 17.367], [5.913, 10.286, 20.346], [9.241, 4.515, 22.57], [0.49, 1.663, 24.585], [2.085, 8.815, 18.696], [6.259, 6.891, 20.087], [4.748, 7.566, 16.667], [9.24, 5.768, 24.154], [3.005, 5.46, 16.759], [0.491, 8.351, 23.053], [2.243, 4.514, 22.575], [8.092, 7.789, 16.448], [6.209, 9.453, 18.528], [8.504, 2.621, 15.692], [6.996, 9.236, 16.773], [7.749, 7.191, 11.888], [9.698, 1.436, 16.679], [5.789, 1.961, 14.845], [0.665, 0.097, 16.595], [9.116, 1.893, 18.377], [8.909, 7.065, 19.558], [0.933, 8.701, 17.311], [9.278, 9.046, 20.182], [7.7, 4.355, 13.943], [7.276, 8.445, 20.942], [4.015, 8.6, 15.313], [9.849, 5.131, 15.926], [2.244, 4.147, 18.94], [9.742, 9.251, 18.428], [6.702, 9.759, 11.775], [0.724, 2.698, 17.083], [3.368, 2.144, 16.989], [3.388, 4.99, 13.887], [0.117, 1.775, 14.756], [6.867, 3.551, 15.282], [7.239, 5.267, 20.506], [10.048, 3.835, 13.978], [8.0, 0.158, 20.323]]}, "structure_after_r2SCAN": {"cell_angstrom": [10.5, 10.5, 30.0], "elements": "O O O O Si O O Si O Si O Si O O O O O Si Si O O Si Si Si O Si O O O Si O O O Si Si O O O Si O Si O O Si O Si O O Si O O O O O Si O O O O O O Si O Si Si O O O Si O O Si O O Hf O O O O O Hf O Hf Hf O O O Hf Hf O Hf Hf O O Hf Hf O O O O O O O O O Hf O O Hf Hf O O O O O O O Hf O O O Hf Hf Hf O Hf Hf O O O Hf O O O Hf O O O Hf O Hf O Hf O O O O Nb O Nb O O O O Nb Nb O O Nb O O O O O O Th O Nb O Th O", "tags": "111010101100111010101010011111110101000001110000000000011001110011110001112212122212112122222111111122121221212212112121112111222212211221112122111111111111111111111111111", "positions_angstrom": [[8.55, 0.314, 16.585], [7.824, 8.445, 9.722], [1.003, 2.974, 12.248], [5.884, 2.443, 5.686], [1.312, 1.771, 11.263], [0.564, 1.267, 5.601], [6.7, 2.157, 11.916], [8.22, 1.629, 8.486], [8.761, 6.085, 9.636], [4.722, 5.01, 10.345], [4.979, 0.571, 7.451], [3.121, 4.092, 7.869], [5.491, 0.785, 10.098], [0.651, 9.287, 9.872], [0.985, 8.175, 12.238], [8.508, 2.124, 5.446], [9.294, 9.451, 11.719], [9.2, 8.319, 6.063], [1.596, 8.147, 9.22], [8.0, 7.351, 5.457], [5.955, 3.974, 9.998], [5.835, 0.018, 8.704], [7.912, 8.722, 11.308], [1.862, 1.843, 8.963], [3.276, 1.653, 5.817], [4.505, 7.776, 9.213], [8.206, 2.247, 9.966], [3.469, 4.803, 9.303], [1.817, 5.763, 12.762], [0.989, 6.64, 11.702], [8.014, 4.419, 11.444], [1.217, 6.753, 10.069], [7.012, 6.582, 7.734], [8.573, 5.904, 11.236], [3.934, 6.487, 6.356], [3.118, 8.424, 9.737], [9.583, 1.3, 7.683], [5.411, 6.386, 5.661], [4.66, 1.943, 6.636], [0.157, 7.94, 5.414], [6.974, 6.236, 6.133], [1.08, 0.33, 12.001], [2.752, 1.818, 10.352], [7.169, 3.219, 10.773], [1.915, 0.639, 7.872], [9.534, 1.0, 6.079], [1.792, 3.168, 8.001], [2.84, 7.321, 5.496], [8.152, 7.243, 8.694], [7.395, 0.229, 8.298], [2.162, 9.77, 5.611], [4.149, 7.168, 7.797], [7.429, 4.682, 5.815], [3.195, 5.057, 6.581], [1.643, 8.293, 5.994], [4.931, 0.632, 12.842], [5.144, 6.604, 10.134], [9.048, 9.944, 5.812], [7.467, 2.858, 7.728], [10.038, 5.878, 11.946], [4.394, 4.821, 11.899], [6.001, 0.701, 11.639], [4.41, 3.12, 7.725], [1.981, 0.748, 6.226], [4.804, 1.467, 14.234], [0.464, 1.804, 9.853], [5.518, 8.974, 8.93], [3.996, 0.395, 15.21], [7.337, 3.072, 6.12], [9.196, 7.953, 7.666], [1.437, 8.235, 7.59], [0.387, 9.475, 11.467], [6.313, 9.361, 15.557], [0.704, 0.677, 20.257], [2.807, 0.947, 24.071], [1.054, 7.346, 24.496], [10.148, 5.078, 18.574], [2.81, 10.194, 22.487], [5.989, 2.094, 19.668], [6.308, 10.201, 22.484], [9.806, 0.949, 24.069], [6.307, 7.674, 22.684], [10.012, 5.73, 20.428], [6.307, 0.951, 24.068], [8.224, 3.513, 20.844], [7.001, 7.307, 17.88], [6.307, 2.424, 22.678], [2.679, 10.168, 20.346], [8.058, 8.788, 22.967], [8.058, 4.906, 24.441], [6.307, 6.201, 24.072], [1.059, 3.534, 22.969], [4.558, 4.905, 24.444], [0.711, 3.642, 20.878], [9.146, 6.273, 17.247], [1.564, 4.963, 17.086], [1.944, 4.158, 15.123], [2.368, 8.795, 15.746], [3.318, 1.364, 19.798], [4.753, 9.356, 20.709], [1.057, 4.904, 24.441], [9.808, 7.669, 22.675], [4.328, 7.532, 14.157], [8.06, 7.348, 24.494], [1.343, 6.32, 20.63], [8.058, 3.538, 22.967], [2.807, 7.667, 22.681], [1.028, 8.88, 20.911], [4.556, 8.786, 22.971], [9.944, 2.215, 20.27], [8.057, 10.156, 24.442], [1.056, 10.153, 24.438], [5.596, 4.464, 18.453], [2.807, 2.417, 22.68], [5.604, 4.95, 15.228], [7.56, 5.092, 16.71], [4.555, 7.347, 24.499], [6.471, 4.373, 20.306], [9.808, 2.42, 22.68], [4.784, 6.581, 20.028], [4.487, 3.92, 20.867], [3.108, 5.533, 20.477], [4.557, 3.537, 22.969], [2.369, 2.007, 15.682], [3.672, 2.634, 14.118], [4.139, 2.863, 18.866], [2.807, 6.197, 24.073], [6.307, 4.952, 22.486], [4.556, 2.097, 24.495], [4.558, 10.155, 24.444], [5.436, 5.874, 17.033], [8.056, 2.098, 24.493], [9.805, 10.197, 22.484], [0.857, 7.112, 17.393], [6.526, 10.822, 20.355], [9.808, 4.946, 22.483], [1.057, 2.095, 24.499], [2.549, 9.195, 18.57], [6.432, 7.727, 19.769], [4.637, 7.843, 16.981], [9.807, 6.2, 24.067], [3.452, 5.582, 16.566], [1.058, 8.783, 22.966], [2.809, 4.946, 22.488], [8.921, 8.093, 16.332], [6.677, 9.684, 18.684], [8.812, 2.866, 15.771], [7.576, 9.273, 16.888], [7.806, 7.188, 11.907], [10.041, 1.669, 16.693], [6.168, 2.179, 14.779], [1.089, 0.4, 16.606], [9.482, 2.239, 18.362], [9.608, 7.555, 19.643], [1.29, 8.951, 17.283], [9.819, 9.424, 20.17], [8.101, 4.534, 13.896], [7.827, 8.842, 20.87], [4.294, 8.787, 15.448], [10.273, 5.356, 15.884], [2.726, 4.458, 18.872], [10.145, 9.649, 18.366], [6.802, 9.789, 11.775], [1.091, 2.951, 17.131], [3.759, 2.458, 17.028], [3.687, 5.165, 13.956], [0.446, 2.023, 14.832], [7.241, 3.774, 15.241], [7.549, 6.035, 20.195], [10.477, 4.06, 13.91], [8.516, 0.644, 20.385]]}, "run_times": ["melt and quench of 2 cells with the learned potential PET-MAD, 64 runs (171 atoms): 2,318 to 5,538 s each on 4 vCPUs (AMD EPYC, Intel Xeon).", "r²SCAN relaxation, 128 runs (171 atoms): 137 to 704 s each on 16 vCPUs (AMD EPYC, Intel Xeon).", "HSE06 single point, 4 runs (171 atoms): 494 to 1,164 s each on 16 vCPUs (AMD EPYC, Intel Xeon)."]}